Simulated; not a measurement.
{"property": "adsorption energy", "adsorbate": "Nb(NMe2)5", "adsorbate_name": "pentakis(dimethylamido)niobium", "adsorbate_formula": "C10H30N5Nb", "surface": "α-cristobalite SiO₂(101) with 4.9 single silanols per nm²", "series": ["Adsorption of compounds of Nb on α-cristobalite SiO₂(101) with 4.9 single silanols per nm², changing the ligands", "Adsorption of Nb(NMe2)5 on the metals, nitrides and oxides that meet in selective deposition, changing the surface"], "definition": "The energy of the slab with one adsorbate, less those of the relaxed clean slab and the free adsorbate, so that a negative one means binding. It has no zero-point, thermal or spin–orbit term.", "method": "Plane-wave PAW DFT, with a dipole correction and Gaussian smearing of 0.01 eV, extrapolated to none. r²SCAN+rVV10 relaxed the slabs at a cutoff of 570 eV with the Γ point. rev-vdW-DF2, RPBE-D3, HSE06-D3 and ωB97M-V are self-consistent single points on those structures, at 510 eV (570 for ωB97M-V). D3 is the dftd3 library's, with zero damping for RPBE and Becke–Johnson damping for HSE06. The free adsorbate is in a box, at Γ, relaxed from a conformer that the learned potential OrbMol chose. The DFT code's cutoffs are the middle of a smooth edge, and its single points have its search for lower electronic states. The slab's runs have no spin, and that with the adsorbate was tested for a magnetic state.", "slab": "The slab was cut from the bulk crystal, with two sheets of tetrahedra. Its lowest layers are held at the bulk's places, and their cut bonds are capped with H. Its top was annealed with the learned potential PET-MAD-S 1.6, and r²SCAN+rVV10 then chose among several forms. Its cell has 64 O, 32 Si and 16 H, and one adsorbate on one side, which is 0.61 per nm².", "search": "The learned potential PET-MAD with D3 and another learned potential proposed poses from 240 starts and 48 further moves. DFT took a few steps in 10 trials, and went on to relax 4. The search was for the whole molecule, and didn't look for its reactions, whose products may lie much lower. Starts were put in contact, so a barrier may lie between the gas and a structure here.", "known_errors": "Against 14 measured energies of small molecules on hydroxylated silica, r²SCAN+rVV10 failed our check. It missed them by 0.51 eV on average (95% of their mean), mostly binding too strongly, and changes between like cases by 0.30 eV (326%). The other methods' errors in the energies were 83% in rev-vdW-DF2, 78% in RPBE-D3, 101% in HSE06-D3 and 93% in ωB97M-V. All but one of those cases set a powder against the best site of a small patch of glass, which has deep hollows and strained Si. They leave out additions across a Si–O bond, by a rule made after the first results. On quartz, the one crystal, r²SCAN+rVV10's error was 5%. None of those adsorbates had Nb. In 76 adsorptions of molecules on silicon and, less often, its oxide and nitride, mostly weak ones, the mean differences from our values corrected to CCSD(T) were 8% (0.05 eV) for r²SCAN+rVV10, 10% for rev-vdW-DF2, 12% for ωB97M-V, 15% for RPBE-D3 and 17% for HSE06-D3. In 70 random cases, two searches that were at least as thorough as this one differed by over 0.05 eV in five (by up to 1.2 eV, or about 50%), and in a sixth only one of them found a minimum with the molecule whole. So a lower structure is missed in a few per cent or more. In 25 cases, 1.3 to 2 times the area moved the energy by 0.02 eV on average (1%), and 0.19 at most. In 27 cases on nine crystalline faces, a slab half as thick again moved it by 0.01 eV on average (1%) and 0.08 at most, but on rutile TiO₂(110) the thickness moved it by up to 0.3 eV (12%).", "adsorption_energy_eV": {"r²SCAN+rVV10": -0.94, "rev-vdW-DF2": -0.8, "RPBE-D3": -0.85, "HSE06-D3": -0.96, "ωB97M-V": -0.95}, "agreement": "The 5 functionals agree on the sign. They span 0.16 eV, or 17% of r²SCAN+rVV10's value.", "log10_of_the_desorption_rate_per_s": {"about": "Only an estimate, which takes the binding energy for the barrier. Its prefactor of 1e16 per second is assumed, and could be off by two or three powers of ten. Each 0.1 eV of error in the energy is about another, and r²SCAN+rVV10 mostly binds too strongly, so the true rate is probably higher, and may lie outside the range. A reaction may come first.", "150 °C": {"r²SCAN+rVV10": 5, "range_over_the_functionals": [5, 6]}, "300 °C": {"r²SCAN+rVV10": 8, "range_over_the_functionals": [8, 9]}}, "in_r²SCAN+rVV10": {"geometry": {"about": "A bond here is a distance within 0.4 Å of the sum of two covalent radii, or 0.3 Å with H.", "binding": "No atom of it is within bonding distance of the surface. It accepts 1 hydrogen bond.", "hydrogen_bonds_ang": [{"surface O–H···N": 1.78}], "height_of_its_lowest_C_over_the_outermost_O_ang": 1.28, "its_most_changed_bonds_free_and_adsorbed_ang": {"Nb–N": [[2.034, 2.124], [2.051, 2.029], [1.995, 1.973], [2.051, 2.041]], "C–N": [[1.442, 1.464], [1.446, 1.463], [1.446, 1.454], [1.442, 1.449]]}, "largest_move_in_the_slab_but_for_H_ang": {"O": 0.31}, "shortest_distance_to_its_periodic_images_ang": 6.09}, "parts_of_the_energy_eV": {"straining_the_slab": 0.15, "straining_the_adsorbate": 0.18, "between_its_periodic_images_without_the_slab": -0.01, "joining_the_two_in_those_shapes": -1.26}, "rVV10's_term_within_the_whole_eV": -0.53, "bader_charges_e": {"net_on_the_adsorbate's_atoms": 0.09, "at_its_closest_bonds_before_and_after": {"surface H (which had bonds to 1 O)": [0.62, 0.62], "adsorbate N (which had bonds to 2 C and 1 Nb)": [-1.19, -1.2]}}, "dipole_of_the_free_adsorbate_debye": 0.49, "shift_of_the_vacuum_level_on_adsorption_eV": -0.44, "other_relaxed_structures": [{"binding": "No atom of it is within bonding distance of the surface, and it has no ordinary hydrogen bond.", "energy_from_the_same_zero_eV": -0.77}], "structure": {"about": "In Å, from the slab's nearest atom, with z along the outward normal.", "cell_ang": [[12.857, 0.0, 0.0], [-2.052, 12.692, 0.0], [0.0, 0.0, 32.0]], "adsorbate": ["Nb 0.25 -0.45 2.99", "C -0.29 -1.27 5.99", "N 0.60 -1.23 4.85", "C 1.80 -1.97 5.18", "H 0.19 -0.84 6.88", "H -0.56 -2.30 6.24", "H -1.21 -0.72 5.79", "H 2.35 -1.47 5.99", "H 2.47 -2.06 4.32", "H 1.57 -2.99 5.52", "C -1.60 -1.75 0.76", "N -1.07 -0.51 1.33", "C -2.02 0.56 1.01", "H -0.91 -2.58 0.93", "H -2.57 -2.01 1.21", "H -1.77 -1.66 -0.31", "H -3.04 0.31 1.31", "H -2.04 0.75 -0.07", "H -1.74 1.49 1.52", "C 0.73 -3.54 2.73", "N 1.02 -2.20 2.29", "C 1.78 -2.22 1.06", "H 0.13 -3.53 3.64", "H 0.18 -4.11 1.96", "H 1.65 -4.10 2.93", "H 2.00 -1.21 0.72", "H 2.72 -2.76 1.19", "H 1.23 -2.73 0.25", "C -0.71 1.78 4.75", "N -1.16 0.73 3.86", "C -2.58 0.52 4.00", "H 0.37 1.94 4.66", "H -1.21 2.73 4.52", "H -0.92 1.55 5.81", "H -3.16 1.40 3.66", "H -2.87 0.35 5.05", "H -2.91 -0.34 3.42", "C 3.10 0.66 2.93", "N 1.71 0.81 2.56", "C 1.46 2.06 1.87", "H 3.28 -0.32 3.38", "H 3.40 1.43 3.66", "H 3.75 0.76 2.05", "H 2.02 2.09 0.92", "H 1.76 2.92 2.48", "H 0.39 2.17 1.66"], "nearest_atoms_of_the_slab": ["H 0.00 0.00 0.00", "H 0.41 2.85 -0.43", "H 3.84 -0.34 -0.45", "O 4.04 0.61 -0.46", "O -2.57 1.47 -2.47", "O -1.25 -0.75 -2.66", "O 0.39 0.41 -0.83", "O 4.27 -2.76 -0.87", "O -3.76 -0.86 -1.86", "O 0.05 3.73 -0.54", "O -0.02 -4.04 -1.85", "H -2.20 3.48 -0.54", "O 1.12 -1.68 -2.36", "Si -2.71 -0.10 -2.84", "H 5.19 -2.71 -0.56", "O -3.12 3.51 -0.85", "Si 1.02 -3.23 -2.78", "Si 0.26 -0.30 -2.27", "O 2.50 -3.83 -2.54", "O 2.82 2.16 -2.26", "O -2.62 -4.18 -2.29", "H -5.04 -3.50 -0.42", "O -5.35 -2.60 -0.53", "Si -3.38 2.86 -2.32", "O -1.64 -5.75 -0.51", "Si 4.16 1.32 -1.91", "Si -5.02 -1.86 -1.95", "H -1.25 -6.62 -0.35"]}}, "orbital_levels_from_the_vacuum_eV": {"about": "A thin slab's edges differ from a thick crystal's, and may be those of either face. An empty level within 1.2 eV of the vacuum is left out.", "r²SCAN+rVV10": {"clean_slab_over_the_whole_zone": {"highest_filled": -8.31, "lowest_empty": -1.59}, "free_adsorbate": {"highest_filled": -4.46, "lowest_empty": -1.33}, "with_the_adsorbate_on_the_mesh": {"highest_filled": -4.7, "lowest_empty": -1.55, "shares_of_those_on_the_adsorbate": [1.0, 0.98]}}, "HSE06": {"clean_slab_over_the_whole_zone": {"highest_filled": -9.17, "lowest_empty": -1.4}, "free_adsorbate": {"highest_filled": -5.06}, "with_the_adsorbate_on_the_mesh": {"highest_filled": -5.29, "lowest_empty": -1.27, "shares_of_those_on_the_adsorbate": [1.0, 0.99]}}}, "runs_below": "They are those on the slab with its adsorbate, and any that ran out of memory. The references' had like inputs, and are left out with their warnings. The first steps were stopped after six on purpose, which the DFT code can call a failure.", "run_times": ["run in the DFT code that needed more memory, 4 runs: 65 to 274 s each on 8 vCPUs (AMD EPYC).", "relaxations with a learned potential, and not DFT (158 atoms): 67 s on one shared H100.", "search for poses with the learned potential PET-MAD-S 1.6.0 and D3 (158 atoms): 3,847 s on 16 vCPUs (AMD EPYC).", "r²SCAN+rVV10 first steps from several poses in the DFT code, 3 runs (158 atoms): 295 to 607 s each on 8 vCPUs (AMD EPYC).", "r²SCAN+rVV10 relaxation, 4 runs (158 atoms): 199 to 387 s each on 8 vCPUs (AMD EPYC, Intel Xeon).", "r²SCAN+rVV10 single point, 3 runs (158 atoms): 145 to 246 s each on 16 vCPUs (AMD EPYC).", "rev-vdW-DF2 and RPBE single points (158 atoms): 109 s on 8 vCPUs (Intel Xeon).", "HSE06 single point (158 atoms): 14 s on one H200.", "ωB97M-V single point (158 atoms): 27 s on one H200."]}